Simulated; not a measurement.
{"formula": "LuSnSbO6", "space_group": "P312", "property": "spin–orbit splittings at the band edges", "method": {"name": "r²SCAN with spin–orbit coupling", "program": "dft", "known_error": "In our tests on 11 semiconductors with no atom heavier than tellurium, r²SCAN's split-off energies were typically 5% under the measured ones (in Carrier and Wei, arXiv:cond-mat/0403409), while its gaps are usually too narrow, and its spin splittings have had only one test against measurement (Sakano et al., arXiv:1205.3005)."}, "notes": ["The bands, and so the gap, were made self-consistent with spin–orbit coupling, with no atom moved.", "r²SCAN puts lutetium's filled 4f level too high, so it may form the valence top here or mix into it, where a real crystal's doesn't.", "Coordinates of k are in the reciprocal axes of the conventional cell.", "The remaining notes are on the crystal's structure and ground state.", "The gap in r²SCAN is typically 20 to 30% too narrow, by our tests."], "values": {"r²SCAN_gap_without_the_coupling_eV": 3.6, "r²SCAN_gap_with_the_coupling_eV": 3.57, "valence_top_at": "near k = (0.01, 0.01, 0.47)", "conduction_bottom_at": "Γ", "valence_spin_splitting_meV": 18, "valence_spin_splitting_coefficient_α_eV_Å": 0.22, "conduction_spin_splitting_meV": 0, "conduction_spin_splitting_coefficient_α_eV_Å": "under 0.05"}, "structure": {"cell": {"a": 5.273, "c": 4.751}, "sites": [["Lu", "1a", 0, 0, 0], ["Sn", "1d", "1/3", "2/3", 0.5], ["Sb", "1f", "2/3", "1/3", 0.5], ["O", "6l", 0.3575, 0.0105, 0.2706]], "relaxed_in": "r²SCAN", "starting_structure": "a calculated one, made by putting other elements into a structure from the Materials Project or the Crystallography Open Database and relaxing it with the learned potential PET-OMat"}, "ground_state": {"method": "r²SCAN", "program": "dft", "energy_above_hull_meV_per_atom": 31, "magnetic_order": "none"}, "notes_on_the_results": {"notes": ["Without the coupling, neither edge is a threefold level that lies clear of the other bands, so no split-off energy is given.", "Spins at the valence edge: the band's two branches lie 18 meV apart. The edge lies 0.048 Å⁻¹ from A, where time reversal makes them meet, and 4.2 meV higher than the band there. Near A they part by 2αk, with a linear coefficient α of 0.22 eV Å along [0 0 1] and next to nothing across it. The spins keep mostly to one axis, along [0 0 1]. Their component along it makes up 100% of their squared length, with each direction of k weighted by its splitting squared. Rashba's pattern makes up 0% of the spins' squared length, with the same weights.", "Spins at the conduction edge: the band's two branches lie within 1 meV of each other. Near Γ they have no splitting that is linear in k, or one with a coefficient under 0.05 eV Å."]}, "run_times": {"this_property": ["r²SCAN+SOC single point with band energies (9 atoms, 96 k-points, with a search for the band edges over many further k-points): 15 s on 16 vCPUs (Intel Xeon)."]}}